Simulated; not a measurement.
{"formula": "Co3GeSe5", "space_group": "P2/m", "property": "band gap", "method": {"name": "HSE06, without phonons or spin–orbit coupling", "program": "dft", "known_error": "In our tests HSE06 left no gap in two magnets that are measured to have one of about 1 eV or more."}, "notes": ["The calculation keeps the crystal's symmetry, so it could miss a gap that needs orbitals or charges to order, or atoms to pair.", "The remaining notes are on the crystal's structure and ground state.", "Without a U, r²SCAN can turn an insulating sulfide or selenide with moments into a metal, as r²SCAN did GaV₄S₈ in our tests, though most such metals had no gap in HSE06 either.", "r²SCAN can give a metal moments that are too large, or that the real one lacks, and can choose the wrong order."], "values": {"band_gap_eV": 0.0}, "structure": {"cell": {"a": 5.769, "b": 3.595, "c": 14.479, "beta": 90.6}, "sites": [["Co", "1a", 0, 0, 0], ["Co", "1h", 0.5, 0.5, 0.5], ["Co", "2m", 0.0086, 0, 0.664], ["Co", "2n", 0.4968, 0.5, 0.1655], ["Ge", "2m", 0.361, 0, 0.2613], ["Se", "2m", 0.3743, 0, 0.9303], ["Se", "2m", 0.382, 0, 0.5976], ["Se", "2n", 0.1299, 0.5, 0.1003], ["Se", "2n", 0.1289, 0.5, 0.4275], ["Se", "2n", 0.1408, 0.5, 0.7614]], "relaxed_in": "r²SCAN", "starting_structure": "a calculated one from the Alexandria database"}, "ground_state": {"method": "r²SCAN", "program": "dft", "energy_above_hull_meV_per_atom": 26, "band_gap_eV": 0.0, "magnetic_order": "ferromagnetic"}, "notes_on_the_results": {"notes": ["It isn't counted as a half-metal in HSE06: the minority spin has a gap of 0.38 eV, but the Fermi level lies at or beyond its lower edge."]}, "run_times": {"this_property": ["HSE06 single point with band energies, 2 runs (18 atoms, 70 k-points, bands at 13 k-points, spin-polarised): 2.7 to 3.4 min each on 32 vCPUs (AMD EPYC).", "PBEsol+U single point, 6 runs (18 atoms, 12 k-points, spin-polarised): 13 to 97 s each on 4 vCPUs, summing to 5.1 min.", "PBEsol+U search for the lowest filling of the orbitals (18 atoms, 12 k-points, spin-polarised, light settings): 2.6 min on 4 vCPUs (Intel Xeon 6975P-C).", "Together these used 3.8 vCPU-hours."]}}